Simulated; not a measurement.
{"formula": "LaYMgZn", "space_group": "F-43m", "property": "orbital make-up of the electronic states", "method": {"name": "r²SCAN, with Löwdin's projections of the states", "program": "our DFT code", "known_error": "In our tests on 61 crystals, our DFT code and VASP agreed within 0.05 eV on a centre and 1 point on a share nine times in ten, but another choice of orbitals often changes a share by 10 to 60% of itself, and typically moves a centre by 0.1 eV, or by 0.3 for an early metal's d and 0.7 for a metal's p."}, "notes": ["Our DFT code projects the states on free atoms' orbitals, made orthogonal by Löwdin's method, and our own script averages over energy, so counts and shares are approximate.", "A shell's centre is the mean energy of the middle 80% of its filled states, over all its element's atoms, and its marks are the means around their 10% and 90% points. Its count includes its share of the bonds, so a formally empty shell has one too.", "In our tests against measurement (in arXiv:1505.05245 and arXiv:2007.11150), r²SCAN put the d states of Zn and Cd 1.6 to 3.2 eV too high.", "Energies are from the Fermi level, and states are counted down to −12 eV, or −17 for La 5d, Y 4d and Zn 3d. A shell may have gaps between its marks, so its centre is a mean and needn't be a level. Weight in a distant band can pull a mark far out, and the centre too.", "Densities of states are of both spins, and are converged to about 5%, except beside narrow peaks and in dips. Those at the Fermi level are averaged over about 0.1 eV, so beside a steep edge they take in its tail.", "The rest of the states lies in shells that aren't named, such as most elements' outer s, or in no orbital, as between the atoms. Most metals' empty p shells aren't projected on, so their neighbours' counts and shares take in part of that weight.", "The d shells of La and Y are wide enough to take in part of the neighbours' states, so their weight in the filled states and at the Fermi level can be too high.", "The f shell of La is empty in the free atom, so its count is mixed in from other states, and its weight in the filled states and at the Fermi level depends much on the projection."], "structure": {"cell": {"a": 7.545}, "sites": [["La", "4a", 0, 0, 0], ["Y", "4b", 0.5, 0.5, 0.5], ["Mg", "4c", 0.25, 0.25, 0.25], ["Zn", "4d", 0.75, 0.75, 0.75]], "relaxed_in": "r²SCAN", "starting_structure": "a calculated one from the Alexandria database"}, "values": {"filled_shells": {"La 5d": {"electrons_per_atom": 3.0, "centre_eV": -1.36, "lower_mark_eV": -3.5, "upper_mark_eV": -0.2}, "La 4f": {"electrons_per_atom": 0.1, "centre_eV": -0.7, "lower_mark_eV": -2.3, "upper_mark_eV": -0.1}, "Y 4d": {"electrons_per_atom": 2.2, "centre_eV": -1.24, "lower_mark_eV": -3.5, "upper_mark_eV": -0.2}, "Zn 3d": {"electrons_per_atom": 10.0, "centre_eV": -6.93, "lower_mark_eV": -7.0, "upper_mark_eV": -6.9}}, "states_at_the_fermi_level_per_eV_per_atom": 1.1, "mean_states_per_eV_per_atom_in_ranges_from_the_fermi_level": {"−1.5 to 0 eV": 0.83, "−0.3 to 0 eV": 0.98, "0 to 0.3 eV": 1.04, "0 to 1.5 eV": 0.88}, "shares_at_the_fermi_level_percent": {"La 5d": 39, "Y 4d": 34, "La 4f": 4, "the rest": 23}, "states_at_the_fermi_level_per_eV_per_atom_of_its_element": {"La 5d": 1.7, "La 4f": 0.17, "Y 4d": 1.51, "Zn 3d": 0.02}}, "ground_state": {"method": "r²SCAN", "program": "our DFT code", "energy_above_hull_meV_per_atom": 73, "magnetic_order": "none"}, "notes_on_the_results": {"notes": ["Within 1.5 eV of the Fermi level the density of states, per eV and atom and averaged over about 0.1 eV, is highest (1.90) at +1.20 eV. Within 1.5 eV of the Fermi level it is lowest (0.24) at +0.75 eV."]}, "run_times": {"this_property": ["Our DFT code, r²SCAN single point with density of states (4 atoms, 8×8×8 k-mesh, 15×15×15 k-mesh for the density of states): 20 s on 4 vCPUs (Intel Xeon)."]}}